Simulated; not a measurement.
{"formula": "K4GeSe4", "space_group": "P-43n", "property": "point defect", "of": {"defect": "Br on Se's site", "site": ["Se", "24i", 0.0984, 0.3472, 0.614]}, "method": {"name": "HSE06 supercell at one k-point, with the atoms held where r²SCAN+rVV10 left them after a search in PBEsol, and corrected for its size", "program": "VASP 6.6.1, with our DFT code for the band gap and the permittivities, and pydefect 0.10.1 for the correction"}, "notes": ["Charges from +1 to −1 were calculated, in a supercell of 72 atoms whose images lie 13.2 Å apart. There, at one mean-value k-point, away from Γ, VASP relaxed eleven defect structures with PBEsol, and then, with r²SCAN+rVV10, the best at each charge that the defect held. A relaxation stops, often at its first step in the second functional, once it is predicted to gain under 4 meV more in the first or 8 meV in the second, and that gain is counted. One that runs out of steps may have up to 50 meV left. The size correction (after Kumagai and Oba) uses a static permittivity of 6.6. Of two sites it is on the one that is lowest at a charge of +1, by 0.01 eV in PBEsol. Its other charges were started only there, and on another site its levels may differ.", "Only the nearest neighbours are listed, so longer bonds may be left out.", "The remaining notes are on the crystal's structure and ground state.", "The gap in r²SCAN+rVV10 is typically 20 to 30% too narrow, by our tests."], "caution": "Some of these results are doubtful; see the notes after them.", "values": {"host_band_gap_eV": 3.23, "stable_charges": [1, 0, -1], "transition_levels": [{"charges": "+1/0", "above_valence_band_eV": 1.82, "below_conduction_band_eV": 1.42}, {"charges": "0/-1", "above_valence_band_eV": 2.28, "below_conduction_band_eV": 0.95}]}, "structure": {"cell": {"a": 13.19}, "sites": [["K", "8e", 0.1498, 0.1498, 0.1498], ["K", "24i", 0.089, 0.3507, 0.8677], ["Ge", "2a", 0, 0, 0], ["Ge", "6c", 0.25, 0.5, 0], ["Se", "8e", 0.3969, 0.3969, 0.3969], ["Se", "24i", 0.0984, 0.3472, 0.614]], "relaxed_in": "r²SCAN+rVV10", "starting_structure": "a calculated one from the Materials Project"}, "ground_state": {"method": "r²SCAN+rVV10", "program": "our DFT code", "energy_above_hull_meV_per_atom": 0, "magnetic_order": "none"}, "notes_on_the_results": {"notes": ["VASP then ran HSE06 on three of the defect's structures and on the perfect cell, with the atoms held. Those are the states that were stable in r²SCAN or might become so, and the hybrid hasn't tested any other charge. The valence-band top is the perfect cell's highest level, moved by r²SCAN's step from its k-point to the true top, and the gap of 3.2 eV is HSE06's by our DFT code.", "As the Fermi level rises through the gap, the defect's charge goes from +1 to 0, then −1. (+1/0) lies 1.82 eV above the valence-band top and 1.42 eV below the conduction-band bottom. (0/−1) lies 2.28 eV above the valence-band top and 0.95 eV below the conduction-band bottom.", "Counting from the valence-band top, the study from r²SCAN+rVV10's energies, in the same gap, has (+1/0) at 1.62 eV; (0/−1) at 2.23 eV.", "At a charge of +1, it has 1 Ge at 2.62 Å and 6 K at 3.32 to 3.59 Å, where Se had 1 Ge at 2.36 Å and 6 K at 3.27 to 3.47 Å. At a charge of 0, with one unpaired electron and 55% of the atoms' spin on one Ge and one Se, it has 1 Ge at 3.10 Å and 6 K at 3.17 to 3.57 Å, where Se had 1 Ge at 2.36 Å and 6 K at 3.27 to 3.47 Å, and lies 0.5 Å off the site. At a charge of −1, it has 4 K at 3.05 to 3.40 Å and 1 Ge at 3.34 Å, where Se had 1 Ge at 2.36 Å and 5 K at 3.27 to 3.47 Å (of which 1 K is now 3.79 Å away), and lies 0.9 Å off the site.", "HSE06 often makes so wide a gap too narrow, by a few tenths of an eV or, in the widest, by over 2 eV, so levels may lie further from one edge or both than is given, and one just inside the true gap may be missed."], "on_the_method": {"known_error": "Twenty donors' levels were 0.13 eV from measured ones on average, but the eight deeper than 0.1 eV were 0.3 off and the worst 1.2."}}, "run_times": {"this_property": ["Our DFT code, r²SCAN single point (72 atoms, 4 k-points): 59 s on 4 vCPUs (Intel Xeon).", "Our DFT code, r²SCAN single point (72 atoms, 3×3×3 k-mesh): 55 s on 16 vCPUs (Intel Xeon).", "Our DFT code, r²SCAN single point with band energies, 4 runs (72 atoms): from 40 s (4 k-points, bands at 7 k-points) to 63 s (4 k-points, bands at 6 k-points) on 16 vCPUs (Intel Xeon), summing to 3.5 min.", "Our DFT code, HSE06 single point with band energies (72 atoms, 4 k-points, bands at 1 k-point): 46 min on 32 vCPUs (Intel Xeon).", "Our DFT code, r²SCAN DFPT Γ-point phonons, permittivity and Born charges with their ground state (72 atoms, 2×2×2 k-mesh, 4×4×4 k-mesh for the field's response in a reduced basis): 2.3 h on 32 vCPUs (Intel Xeon).", "pydefect, finite-size charge corrections, 12 runs: 2 to 5 s each on 4 vCPUs (Intel Xeon), summing to 39 s.", "Its runs, timed or not, include those on the perfect crystal, and the semilocal search for the defect's structures."]}}